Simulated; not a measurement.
{"formula": "TiRh3", "space_group": "Pm-3m", "property": "sound speeds, the Debye temperature, and rough estimates of the thermal conductivity", "method": {"name": "Christoffel's equation for sound, starting from the crystal as relaxed in LAK", "program": "VASP 6.6.1", "run_in": "LAK", "by_quantity": ["Debye temperature, longitudinal speed of sound, transverse speed of sound: LAK, from the elastic constants"], "in_general": "The elastic constants, from strained cells in the ground state's own method, give the speeds and the Debye temperature. Cahill's model gives the conductivity of a glass, and Slack's formula a rough one for the crystal, with no scattering calculated and the anharmonicity guessed from Poisson's ratio. In our test on 51 measured crystals, with r²SCAN's elastic constants, Slack's was typically off by a factor of 2.6, either way. The ground state's own program gives the stresses. Our own scripts fit the elastic constants to them, and apply the published formulas."}, "values": {"longitudinal_sound_speed_of_a_polycrystal_in_km/s": 6.12, "shear_sound_speed_of_a_polycrystal_in_km/s": 3.48, "Debye_mean_of_the_sound_speeds_in_km/s": 3.84, "highest_sound_speed_in_any_direction_in_km/s": 6.49, "lowest_sound_speed_in_any_direction_in_km/s": 2.89, "acoustic_impedance_of_a_polycrystal_in_MRayl": 62.1, "Debye_temperature_from_the_elastic_constants_in_K": 468, "least_lattice_thermal_conductivity_at_300_K_by_Cahill's_model_in_W/(m_K)": 1.05, "lattice_thermal_conductivity_at_300_K_by_Slack's_formula_in_W/(m_K)": null}, "structure": {"cell": {"a": 3.879}, "sites": [["Ti", "1a", 0, 0, 0], ["Rh", "3c", 0, 0.5, 0.5]], "relaxed_in": "LAK", "starting_structure": "a measured one from the Crystallography Open Database"}, "notes_on_the_results": {"notes": ["Sound, from the elastic constants by VASP's LAK: in a polycrystal 6.12 km/s lengthwise and 3.48 in shear, from a bulk modulus of 216 GPa, a shear modulus of 123 GPa and a density of 10.15 g/cm³. Its acoustic impedance is 62.1 MRayl.", "The three waves' speeds in km/s are 5.70, 3.95 and 3.95 along a. Over all directions they range from 2.89 to 6.49.", "Debye temperature: 468 K, from a mean speed of 3.84 km/s, which is over the single crystal's directions and weights the slowest waves most.", "Cahill's model gives 1.05 W/(m K) at 300 K for the conductivity that its lattice would have as a glass, which is roughly the least that it could have.", "In LAK it is a metal, whose electrons carry and scatter heat, so Slack's estimate is left out."]}, "run_times": {"this_calculation": ["The learned potential PET-OMat, finite-difference Hessian to precondition DFT's relaxation, 2 runs (4 atoms): 1 s each on 4 vCPUs (Intel Xeon).", "VASP, LAK relaxation in a fixed cell for the elastic constants, 2 runs (4 atoms, 19×19×19 k-mesh, 1 step): 4.3 to 5.4 min each on 32 vCPUs (AMD EPYC).", "Together these used 5.2 vCPU-hours."]}}